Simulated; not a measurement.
{"formula": "MgGeO3", "space_group": "C2/c", "property": "point defect", "of": {"defect": "interstitial Mg"}, "method": {"name": "HSE06 supercell at one k-point, with the atoms held where r²SCAN left them after a search in PBEsol, and corrected for its size", "program": "VASP 6.6.1, with our DFT code for the band gap and the permittivities, and pydefect 0.10.1 for the correction", "known_error": "This sort of defect wasn't checked systematically, but donors' levels deeper than 0.1 eV were 0.3 eV from measured ones on average, and anion vacancies' 0.5 eV."}, "notes": ["Charges from +2 to 0 were calculated, in a supercell of 80 atoms whose images lie 10.0 Å apart. There, at one mean-value k-point, away from Γ, VASP relaxed six defect structures with PBEsol, and then, with r²SCAN, the best at each charge that the defect held. A relaxation stops, often at its first step in the second functional, once it is predicted to gain under 4 meV more in the first or 8 meV in the second, and that gain is counted. One that runs out of steps may have up to 50 meV left. The size correction (after Kumagai and Oba) uses a static permittivity of 7.5 to 9.0 by axis.", "Only its likeliest places were calculated, so a lower one may have been missed. Only the nearest neighbours are listed, so longer bonds may be left out.", "The remaining notes are on the crystal's structure and ground state.", "The gap in r²SCAN is typically 20 to 30% too narrow, by our tests."], "caution": "Some of these results are doubtful; see the notes after them.", "values": {"host_band_gap_eV": 4.59, "stable_charges": [2, 0], "further_charges_may_be_stable": true, "transition_levels": [{"charges": "+2/0", "above_valence_band_eV": 3.1, "below_conduction_band_eV": 1.49}]}, "structure": {"cell": {"a": 9.604, "b": 8.931, "c": 5.163, "beta": 100.84}, "sites": [["Mg", "4e", 0, 0.0926, 0.25], ["Mg", "4e", 0, 0.7305, 0.25], ["Ge", "8f", 0.1997, 0.4052, 0.29], ["O", "8f", 0.116, 0.0904, 0.6309], ["O", "8f", 0.1172, 0.2566, 0.1182], ["O", "8f", 0.1389, 0.4302, 0.5981]], "relaxed_in": "r²SCAN", "starting_structure": "a measured one from the Crystallography Open Database"}, "ground_state": {"method": "r²SCAN", "program": "our DFT code", "energy_above_hull_meV_per_atom": 0, "magnetic_order": "none"}, "notes_on_the_results": {"notes": ["VASP then ran HSE06 on three of the defect's structures and on the perfect cell, with the atoms held. Those are the states that were stable in r²SCAN or might become so, and the hybrid hasn't tested any other charge. The valence-band top is the perfect cell's highest level, moved by r²SCAN's step from its k-point to the true top, and the gap of 4.6 eV is HSE06's by our DFT code.", "As the Fermi level rises through the gap, the defect's charge goes from +2 to 0. (+2/0) lies 3.10 eV above the valence-band top and 1.49 eV below the conduction-band bottom. It takes more than one electron at once (negative U), and there the charge +1 lies 0.44 eV higher. No negative state was found to be stable in the gap.", "Counting from the valence-band top, the study from r²SCAN's energies, in the same gap, has (+2/0) at 3.05 eV.", "At a charge of +2, it has 5 O at 1.83 to 2.15 Å. At a charge of 0, it has 5 O at 1.88 to 2.26 Å, and one Ge atom has moved 0.9 Å away from it.", "No run was made at a negative charge, since the search stops where PBEsol shows no level of the defect's own for more electrons, so such a state isn't ruled out.", "HSE06 often makes so wide a gap too narrow, by a few tenths of an eV or, in the widest, by over 2 eV, so levels may lie further from one edge or both than is given, and one just inside the true gap may be missed."]}, "run_times": {"this_property": ["Our DFT code, r²SCAN single point (20 atoms, 48 k-points): 9 s on 4 vCPUs (AMD EPYC).", "Our DFT code, HSE06 single point with band energies (20 atoms, 30 k-points, bands at 1 k-point): 48 s on 16 vCPUs (AMD EPYC).", "Our DFT code, r²SCAN single point with band energies (20 atoms, 90 k-points, bands at 4 k-points): 15 s on 4 vCPUs (AMD EPYC).", "Our DFT code, r²SCAN DFPT Γ-point phonons, permittivity and Born charges with their ground state (20 atoms, 48 k-points, further k-points of its own for the field's response): 42 s on 16 vCPUs (AMD EPYC).", "pydefect, finite-size charge corrections, 8 runs: 2 to 3 s each on 4 vCPUs, summing to 17 s.", "Its runs, timed or not, include those on the perfect crystal, and the semilocal search for the defect's structures."]}}